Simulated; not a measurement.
{"formula": "Sn6GeF16", "space_group": "C2/c", "property": "refractive index and optical absorption", "method": {"name": "r²SCAN+rVV10 by independent particles, moved to HSE06's gap, without excitons, local fields, phonons or spin–orbit coupling", "program": "dft", "known_error": "In our tests on 54 crystals with direct gaps over 1.2 eV, it missed the refractive index measured below the gap by 3% on average, while Abbe numbers were about a quarter too high, and absorption near the edge was often only half the measured."}, "notes": ["Local fields would lower the index and the absorption most for light polarised perpendicular to its layers. In our tests on four layered semiconductors, that index less the one within the layers was 0.2 to 0.6 too high, so a large birefringence may be half the real one, and a small one many times too small or of the wrong sign.", "The onsets rest on HSE06's gap, which is too narrow in such halides, and leave out excitons, which lower a real edge and so take back part of that error. In our tests on five, that gap lay from 1.5 eV under the measured edge of absorption to 0.3 above it.", "Coordinates of k are in the reciprocal axes of the conventional cell.", "The remaining notes are on the crystal's structure and ground state.", "The gap of a halide in r²SCAN+rVV10 is typically 25 to 35% too narrow, by our tests."], "values": {"refractive_index_at_long_wavelengths": 1.77, "electronic_permittivity": 3.15, "refractive_index_at_589_nm": 1.82, "refractive_index_at_589_nm_by_polarisation": {"along b": 1.79, "at 10° from a": 1.81, "at 11° from c": 1.85}, "birefringence_at_long_wavelengths": 0.047, "birefringence_at_589_nm": 0.056, "abbe_number": 26, "onset_of_direct_absorption_at_1_per_μm_eV": 4.72, "onset_above_band_gap_eV": 0.02, "onset_of_direct_absorption_at_10_per_μm_eV": 5.33, "direct_absorption_at_589_nm_per_μm": 0, "efficiency_of_an_ideal_solar_cell_0.5_μm_thick_by_direct_absorption_percent": 0.0}, "structure": {"cell": {"a": 17.626, "b": 7.593, "c": 10.849, "beta": 91.09}, "sites": [["Sn", "8f", 0.0682, 0.166, 0.3933], ["Sn", "8f", 0.1414, 0.3946, 0.0285], ["Sn", "8f", 0.2082, 0.0908, 0.6791], ["Ge", "4e", 0, 0.6727, 0.25], ["F", "8f", 0.0424, 0.3287, 0.5997], ["F", "8f", 0.0659, 0.1591, 0.8004], ["F", "8f", 0.0666, 0.4935, 0.7988], ["F", "8f", 0.1308, 0.0031, 0.5095], ["F", "8f", 0.1487, 0.1372, 0.2506], ["F", "8f", 0.1583, 0.3413, 0.4528], ["F", "8f", 0.2198, 0.4924, 0.1567], ["F", "8f", 0.2336, 0.368, 0.904]], "relaxed_in": "r²SCAN+rVV10", "starting_structure": "a guess, made by putting other elements into another crystal's structure, and relaxing or resizing it with learned potentials"}, "ground_state": {"method": "r²SCAN+rVV10", "program": "dft", "energy_above_hull_meV_per_atom": 0, "magnetic_order": "none"}, "notes_on_the_results": {"notes": ["Every transition is moved up by 0.71 eV, which makes the least direct gap 4.70 eV, as in HSE06. That is also its band gap.", "The transition across r²SCAN+rVV10's least direct gap, at a point near k = (1, 0.38, 0), is weak: its Kane energy 2|p|²/m is 0.29 eV, as a mean over polarisations. The first transition at that point whose mean Kane energy is 1 eV or more lies 0.84 eV higher.", "Some polarisation reaches 1 per μm at 4.70 eV, and at 5.10 eV all of them do, a spread of 0.40 eV. The first polarisation lies at 18° from c and the last along b, 90° apart.", "Up to 12 eV, the mean ε₂, smoothed by 0.1 eV, has peaks of 6.2 at 6.1 eV and 2.7 at 8.7 eV."]}, "run_times": {"this_property": ["HSE06 single point with band energies (46 atoms, 9 k-points, bands at 7 k-points): 48 s on 32 vCPUs (AMD EPYC).", "r²SCAN+rVV10 single point with independent-particle optics (46 atoms, 24 k-points, 12-point k-mesh for the optics, 359 bands, k·p interpolation between the k-points): 43 s on 16 vCPUs (AMD EPYC).", "r²SCAN+rVV10 single point with independent-particle optics (46 atoms, 24 k-points, 1 k-point for the optics, 83 empty bands): 27 s on 16 vCPUs (AMD EPYC).", "Together these used 44 vCPU-minutes."]}}